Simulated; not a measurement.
{"formula": "Cd4PoSe3", "space_group": "Pmm2", "property": "spin–orbit splittings at the band edges", "method": {"name": "r²SCAN with spin–orbit coupling", "program": "dft", "known_error": "In our tests on 11 semiconductors with no atom heavier than tellurium, r²SCAN's split-off energies were typically 5% under the measured ones (in Carrier and Wei, arXiv:cond-mat/0403409), while its gaps are usually too narrow, and its spin splittings have had only one test against measurement (Sakano et al., arXiv:1205.3005)."}, "notes": ["The bands, and so the gap, were made self-consistent with spin–orbit coupling, with no atom moved.", "The remaining notes are on the crystal's structure and ground state.", "Nearly all the compounds of Po from which the hull is built are copies of like elements' compounds, so a missing competing phase is likelier than usual.", "Without spin–orbit coupling, the gap in r²SCAN+rVV10 of a compound of Pb, Bi or Po can be far wider than the real one, as it is in PbTe and Bi₂Te₃.", "With spin–orbit coupling a gap in r²SCAN+rVV10 is usually too narrow, so it needn't be nearer the real one than the gap without."], "values": {"r²SCAN_gap_without_the_coupling_eV": 0.28, "r²SCAN_gap_with_the_coupling_eV": 0.0}, "structure": {"cell": {"a": 4.418, "b": 8.854, "c": 6.231}, "sites": [["Cd", "1a", 0, 0, 0], ["Cd", "1b", 0, 0.5, 0.0537], ["Cd", "2h", 0.5, 0.2671, 0.5541], ["Po", "1c", 0.5, 0, 0.2926], ["Se", "1d", 0.5, 0.5, 0.2895], ["Se", "2g", 0, 0.2619, 0.7917]], "relaxed_in": "r²SCAN+rVV10", "starting_structure": "a guess, made by putting other elements into another crystal's structure, with its cell estimated from like compounds, by learned potentials and a fit to DFT's volumes"}, "ground_state": {"method": "r²SCAN+rVV10", "program": "dft", "energy_above_hull_meV_per_atom": 17, "magnetic_order": "none"}, "notes_on_the_results": {"notes": ["With the coupling any gap is under 0.05 eV in this functional, so there are no band edges to tell of.", "HSE06 with the coupling keeps a gap, of 0.26 eV."]}, "run_times": {"this_property": ["r²SCAN single point, 2 runs (8 atoms): 20 s (36 k-points) and 38 s (144 k-points) on 4 vCPUs (Intel Xeon).", "r²SCAN single point with band energies (8 atoms, 96 k-points, bands at 127 k-points): 22 s on 16 vCPUs (Intel Xeon).", "r²SCAN single point with band energies (8 atoms, 96 k-points, bands at 16 k-points): 61 s on 4 vCPUs (Intel Xeon).", "r²SCAN+SOC single point with band energies (8 atoms, 72 k-points, with a search for the band edges over many further k-points): 3.9 min on 16 vCPUs (Intel Xeon).", "Together these used 76 vCPU-minutes."]}}